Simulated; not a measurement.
{"formula": "MgCr2Sb2(PO4)4", "space_group": "P-1", "property": "relaxed structure and formation energy", "method": {"name": "r²SCAN+U (U = 1 eV on Cr)", "program": "dft", "known_error": "On oxides and halides with a U in our tests, it missed measured formation enthalpies by 0.03 eV per atom and volumes by 1% on average. Its competing phases and elements may have used any of our builds. Put on one zero, their energies agreed within 0.13 meV per atom in nine of ten, but about one magnetic run in fifty ended in another state."}, "notes": ["The values with spin–orbit coupling rest on a further run, with no atom moved and the spins started along c. All the others leave it out.", "The hull is built from a list of measured and predicted phases of these elements, in the same method. Most of those were relaxed by a learned potential and then loosely by DFT, which in a few left the potential's cell as it was.", "The energies of the metals with a U, and of O₂, F₂ and Cl₂, each have a shift that is fitted to measured formation enthalpies.", "A label such as P1 counts that element's sites, in the structure's order.", "In our tests on oxides, the gap in r²SCAN with a U missed measured ones by 0.5 eV on average, and was about as often too wide as too narrow.", "r²SCAN+U can choose the wrong magnetic order, or give one to a crystal that really has none."], "caution": "Some of these results are doubtful; see the notes after them.", "structure": {"cell": {"a": 4.815, "b": 6.451, "c": 11.058, "alpha": 83.92, "beta": 88.45, "gamma": 89.41}, "sites": [["Mg", "1a", 0, 0, 0], ["Cr", "2i", 0.1021, 0.7893, 0.3097], ["Sb", "2i", 0.4928, 0.6674, 0.7808], ["P", "2i", 0.0449, 0.2599, 0.3946], ["P", "2i", 0.4056, 0.1862, 0.8683], ["O", "2i", 0.0876, 0.2291, 0.5284], ["O", "2i", 0.1882, 0.463, 0.3314], ["O", "2i", 0.204, 0.0981, 0.3222], ["O", "2i", 0.2681, 0.738, 0.6319], ["O", "2i", 0.2663, -0.0208, 0.843], ["O", "2i", 0.2802, 0.2349, -0.0101], ["O", "2i", 0.322, 0.3544, 0.7639], ["O", "2i", 0.2727, 0.8257, 0.1344]], "relaxed_in": "r²SCAN+U (U = 1 eV on Cr)", "before_relaxation": {"source": "a calculated one from the Materials Project", "space_group": "P-1", "cell": {"a": 4.899, "b": 6.533, "c": 11.048, "alpha": 85.29, "beta": 89.51, "gamma": 89.4}, "sites": [["Mg", "1a", 0, 0, 0], ["Cr", "2i", 0.1039, 0.7774, 0.3055], ["Sb", "2i", 0.4747, 0.6957, 0.7733], ["P", "2i", 0.0761, 0.254, 0.4037], ["P", "2i", 0.3892, 0.2078, 0.8765], ["O", "2i", 0.1189, 0.238, 0.539], ["O", "2i", 0.2198, 0.4507, 0.3372], ["O", "2i", 0.2287, 0.0824, 0.336], ["O", "2i", 0.2347, 0.7432, 0.6236], ["O", "2i", 0.2403, 0.0094, 0.8392], ["O", "2i", 0.2786, 0.2351, 0.005], ["O", "2i", 0.2916, 0.3858, 0.7825], ["O", "2i", 0.2941, 0.8099, 0.1314]]}}, "values": {"formation_energy_eV_per_atom": -2.256, "energy_above_hull_meV_per_atom": 123, "band_gap_eV": 2.29, "gap_is_direct": false, "least_direct_gap_eV": 2.35, "density_g_per_cm3": 3.66, "volume_Å3_per_atom": 13.66, "magnetic_order": "ferromagnetic", "kind_of_order_is_decided_in_this_method": false, "net_moment_μB_per_formula_unit": 8.0, "formation_energy_with_spin_orbit_eV_per_atom": -2.253, "band_gap_with_spin_orbit_eV": 2.27, "dimensions_of_bonding": 3, "is_polar": false, "nearest_neighbours_Å": {"P–O": 1.49, "Cr–O": 1.98, "Sb–O": 2.0, "Mg–O": 2.03}, "neighbours": {"Mg": "6 O (2 at 2.03, 2 at 2.15 and 2 at 2.22 Å) [MgO₆ octahedron, angles 71 to 109°]", "Cr": "6 O (4 at 1.98 to 2.13, 1 at 2.45 and 1 at 2.79 Å) [1 more O at 3.03 Å]", "Sb": "5 O at 2.00 to 2.43 Å [1 more O at 2.92 Å]", "P1 and P2": "4 O at 1.49 to 1.58 Å", "O1": "1 P at 1.49 Å and 1 Cr at 1.98 Å (P–O–Cr 144°)", "O2 and O3": "1 P at 1.56 to 1.58 Å, 1 Cr at 2.08 to 2.13 Å and 1 Sb at 2.17 to 2.30 Å", "O4": "1 P at 1.54 Å and 1 Sb at 2.00 Å (P–O–Sb 135°)", "O5": "1 P at 1.56 Å, 1 Mg at 2.15 Å, 1 Sb at 2.43 Å and 1 Cr at 2.79 Å", "O6": "1 P at 1.52 Å and 1 Mg at 2.03 Å", "O7": "1 P at 1.56 Å, 1 Sb at 2.22 Å and 1 Cr at 2.45 Å", "O8": "1 P at 1.55 Å, 1 Cr at 2.08 Å and 1 Mg at 2.22 Å"}, "shortest_distances_of_other_pairs_Å": {"Cr–P": 3.03, "Mg–Cr": 3.59, "Cr–Sb": 3.73}, "lowest_mixture_of_other_formulas": [{"formula": "Mg3Cr4(PO4)6", "space_group": "P-1", "share_of_atoms": 0.493, "formation_energy_eV_per_atom": -2.644, "structure_is_from": "OQMD"}, {"formula": "SbPO4", "space_group": "P2_1/m", "share_of_atoms": 0.32, "formation_energy_eV_per_atom": -2.124, "structure_is_from": "the Materials Project"}, {"formula": "CrPO4", "space_group": "Imma", "share_of_atoms": 0.16, "formation_energy_eV_per_atom": -2.47, "structure_is_from": "the Materials Project"}, {"formula": "Sb", "share_of_atoms": 0.027}], "energy_above_that_mixture_meV_per_atom": 123}, "notes_on_the_results": {"notes": ["DFT reaches this structure both by itself and after a learned potential has taken the relaxation's first steps. No distortion of lower symmetry was looked for, except any that an order of spins or orbitals brings, so the crystal may be unstable against one.", "The lowest orders that were compared lie within 1 meV per magnetic atom of each other, so in this method the crystal would order only below about 10 K, if at all, unless other pairs of spins couple more strongly.", "Through its 6 O, Mg shares edges with 2 Cr and 2 P, and corners with 2 Sb and 2 P. Through its 6 O, Cr shares edges with 1 Mg and 1 P, and corners with 4 Sb and 4 P. Through its 5 O, Sb shares an edge with 1 P, and corners with 1 Mg, 4 Cr and 3 P. Through its 4 O, P1 shares an edge with 1 Sb, and corners with 3 Cr and 1 Sb. Through its 4 O, P2 shares edges with 1 Mg and 1 Cr, and corners with 1 Mg, 1 Cr and 2 Sb.", "The formation energy is relative to hcp Mg, Cr's fitted energy, rhombohedral Sb, black P (measured enthalpies usually start from red P or else from white P, which lies higher) and O₂'s fitted energy.", "No other structure of this formula was found to lie lower.", "The magnetic order is undecided, since the lowest states are too close to rank with confidence.", "Occupations of the d shells' natural orbitals, out of 1 for each spin, with U = 1 eV on Cr: Cr, majority 0.99, 0.98 × 2, 0.96, 0.20 and minority 0.15, 0.05 × 2, 0.04, 0.03.", "The electrons with a U may settle in several states, and this is the lowest that a search found in this cell.", "The band gap is indirect, from a point near k = (0.37, 0.37, −0.06) to a point near k = (0.44, 0, 0.13). Both edges of the gap belong to the majority spin. The least direct gap within one spin lies at a point near k = (0.44, 0.02, 0.22). Here k is in the reciprocal axes of the conventional cell."]}, "run_times": {"relaxation_and_ground_state": ["The learned potential PET-OMat, first guess at the structure, which DFT may not use (25 atoms): 14 s on 4 vCPUs (AMD EPYC).", "r²SCAN+U single point, 26 runs (spin-polarised): from 9 s (25 atoms, 30 k-points, light settings) to 58 s (25 atoms, 120 k-points) on 16 vCPUs (AMD EPYC), summing to 7.2 min.", "r²SCAN+U single point, 2 runs (25 atoms, 16 k-points, spin-polarised, light settings): 17 s each on 4 vCPUs (AMD EPYC).", "r²SCAN+U search for the lowest filling of the orbitals, 3 runs (25 atoms, 8 k-points, spin-polarised, light settings): 22 to 48 s each on 4 vCPUs (AMD EPYC), summing to 1.9 min.", "r²SCAN+U relaxation, 2 runs (25 atoms, spin-polarised, 8 steps): 20 s (30 k-points) and 22 s (16 k-points) on 16 vCPUs (AMD EPYC).", "r²SCAN+U single point with band energies, 4 runs (25 atoms, spin-polarised): from 15 s (18 k-points, bands at 18 k-points) to 53 s (120 k-points, bands at 83 k-points) on 16 vCPUs (AMD EPYC), summing to 2.5 min.", "r²SCAN+U+SOC single point with band energies (25 atoms, 18 k-points, bands at 18 k-points): 34 s on 16 vCPUs (AMD EPYC).", "Together these used 3.1 vCPU-hours."]}}